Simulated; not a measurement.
{"formula": "CsH", "space_group": "Fm-3m", "property": "Seebeck coefficient against doping and temperature", "of": {"carriers": "electrons"}, "method": {"name": "Boltzmann equation at a constant relaxation time, on HSE06's bands with spin–orbit coupling, as our own script fitted them to its levels and r²SCAN's", "program": "The DFT code and BoltzTraP2 26.3.1", "known_error": "In our only tests with gaps over 1 eV in r²SCAN, on three oxides and TiCoSb, whose gaps reach 2.2 eV, it fell short of all 14 measured coefficients, typically by a third."}, "notes": ["BoltzTraP2 interpolated the bands from 78 k-points that symmetry leaves distinct, and misses further points near the edges by about 1 meV.", "Each mass is that of one parabolic band with as many electrons and the same conductivity or Seebeck coefficient.", "While one sign of carrier conducts, the coefficient depends on how the relaxation time changes with energy, and not on its length. The second set of values has scattering in proportion to the density of states, which in doped crystals missed measurements by more, nearly always falling short, and sometimes had the wrong sign.", "The highest power factor is sought among the dopings of 10¹⁷ to 10²¹ per cm³ that give the coefficient the carriers' own sign, and leave the Fermi level within 0.5 eV of the gap.", "Doping only moves the Fermi level in the static crystal's bands, which is crude at 10²¹ per cm³. Phonon drag and polarons are left out, and whether the crystal can be so doped or so heated isn't calculated.", "The remaining notes are on the crystal's structure and ground state.", "A real form can lie above another if it is made at high pressure or temperature. DFT can also misrank two forms, as r²SCAN puts rutile above anatase, and hcp Co above bcc.", "The gap in r²SCAN+rVV10 is typically 20 to 30% too narrow, by our tests."], "values": {"net_doping_per_cm3": [1e+18, 1e+19, 1e+20, 1e+21], "seebeck_coefficient_microvolt_per_K": {"300 K": [-512, -316, -138, -36], "600 K": [-603, -405, -215, -70], "900 K": [-657, -459, -265, -101]}, "seebeck_coefficient_with_scattering_by_density_of_states_microvolt_per_K": {"300 K": [-462, -268, -101, -20], "600 K": [-554, -356, -170, -41], "900 K": [-606, -408, -216, -62]}, "conductivity_over_relaxation_time_1e18_per_ohm_m_s": {"300 K": [0.06, 0.6, 5.9, 54], "600 K": [0.059, 0.58, 5.8, 53], "900 K": [0.057, 0.57, 5.6, 52]}, "fermi_level_above_the_conduction_band_bottom_eV": {"300 K": [-0.09, -0.03, 0.06, 0.29], "600 K": [-0.23, -0.11, 0.02, 0.29], "900 K": [-0.4, -0.22, -0.03, 0.27]}, "conductivity_mass_in_electron_masses": {"300 K": [0.47, 0.47, 0.47, 0.52], "600 K": [0.48, 0.48, 0.49, 0.53], "900 K": [0.5, 0.5, 0.5, 0.54]}, "seebeck_mass_in_electron_masses": {"300 K": [1.2, 1.2, 1.2, 1.2], "600 K": [1.2, 1.2, 1.2, 1.2], "900 K": [1.2, 1.2, 1.2, 1.2]}, "highest_power_factor_over_relaxation_time_1e10_W_per_m_K2_s": {"300 K": 11, "600 K": 31, "900 K": 56}, "doping_at_that_power_factor_per_cm3": {"300 K": 1e+20, "600 K": 3e+20, "900 K": 6e+20}, "seebeck_coefficient_at_that_power_factor_microvolt_per_K": {"300 K": -130, "600 K": -134, "900 K": -136}, "gap_of_these_bands_eV": 3.21}, "structure": {"cell": {"a": 6.288}, "sites": [["Cs", "4a", 0, 0, 0], ["H", "4b", 0.5, 0.5, 0.5]], "relaxed_in": "r²SCAN+rVV10", "starting_structure": "a measured one from the Crystallography Open Database"}, "ground_state": {"method": "r²SCAN+rVV10", "program": "dft", "energy_above_hull_meV_per_atom": 6, "magnetic_order": "none"}, "notes_on_the_results": {"notes": ["The bands are r²SCAN's, corrected by a fit to HSE06's own levels at 58 k-points. Near the edges the fit misses a point that is left out of it by about 1 meV, on average.", "The bands have a gap of 3.21 eV, against a gap of 2.63 eV in r²SCAN with spin–orbit coupling.", "Within 0.3 eV of their bottom, the conduction bands have minima at L (4 valleys). Valleys with a barrier of under 15 meV between them count as one.", "The remaining notes are on the crystal's structure and ground state.", "The crystal lies 6 meV per atom above another structure of this formula, one from the Materials Project in space group Pm-3m."]}, "run_times": {"this_property": ["r²SCAN single point, 2 runs (2 atoms): 3 s (5×5×5 k-mesh) and 6 s (9×9×9 k-mesh) on 4 vCPUs (AMD EPYC).", "r²SCAN single point with band energies, 3 runs (2 atoms, 5×5×5 k-mesh): from 3 s (bands at 12 k-points) to 5 s (bands at 48 k-points) on 4 vCPUs (AMD EPYC), summing to 12 s.", "r²SCAN+SOC single point with band energies, 4 runs (2 atoms, 5×5×5 k-mesh): from 6 s (bands at 45 k-points) to 13 s (bands at 35 k-points) on 4 vCPUs (Intel Xeon), summing to 35 s.", "Gaussian-process model of a hybrid's correction to the bands, 3 runs: 1 s each on 4 vCPUs (AMD EPYC), summing to 3 s.", "HSE06+SOC single point with band energies, 2 runs (2 atoms, 5×5×5 k-mesh, light settings): 9 s (bands at 28 k-points) and 10 s (bands at 20 k-points) on 16 vCPUs (AMD EPYC).", "BoltzTraP2, band interpolation and Boltzmann transport (2 atoms, 2 bands, 78 irreducible k-points): 5 s on 4 vCPUs (AMD EPYC).", "BoltzTraP2, band interpolation and search for valleys (2 atoms, 2 bands, 78 irreducible k-points): 3 s on 4 vCPUs (AMD EPYC).", "Together these used 9.5 vCPU-minutes."]}}